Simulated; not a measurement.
{"formula": "C5H3AgN6", "space_group": "P2_1/c", "property": "Bader charges", "method": {"name": "r²SCAN+rVV10, with Bader's analysis of the density", "program": "our DFT code", "known_error": "In our tests on over 100 crystals, our DFT code's and VASP's mean charges of an element differed by 0.01 e in the median, and by about 0.3 e at most, in perchlorates, where our DFT code's match a calculation with all the electrons."}, "notes": ["Sites are numbered by element in the order of the structure's list, and are given only where an element's atoms differ by 0.05 e or more.", "A Bader charge is not an oxidation state: in a salt it's usually smaller, and in an alloy it also counts how the atoms share the space.", "Our own script averages the atoms' charges, and gives any maximum of the density on a bond between two like atoms of a non-metal or metalloid to those atoms.", "The remaining notes are on the crystal's structure and ground state.", "The gap in r²SCAN+rVV10 is typically 20 to 30% too narrow, by our tests."], "structure": {"cell": {"a": 3.396, "b": 12.534, "c": 14.374, "beta": 90.5}, "sites": [["Ag", "4e", 0.2311, 0.2, 0.2829], ["C", "4e", 0.0883, 0.671, 0.534], ["C", "4e", 0.085, 0.6494, 0.4392], ["C", "4e", 0.1269, 0.1595, 0.4957], ["C", "4e", 0.1374, 0.1821, 0.5907], ["C", "4e", 0.2753, 0.1028, 0.6569], ["N", "4e", 0.0276, 0.2222, 0.1234], ["N", "4e", 0.016, 0.2327, 0.4338], ["N", "4e", 0.3544, 0.1237, 0.7466], ["N", "4e", 0.3507, 0.0012, 0.6362], ["N", "4e", 0.4795, 0.0324, 0.783], ["N", "4e", 0.4754, 0.5406, 0.2163], ["H", "4e", 0.1792, 0.6119, 0.5851], ["H", "4e", 0.1783, 0.5726, 0.4119], ["H", "4e", 0.2163, 0.0822, 0.4697]], "relaxed_in": "r²SCAN+rVV10", "starting_structure": "a measured one from the Crystallography Open Database"}, "values": {"mean_charges_e": {"Ag": 0.67, "C": 0.65, "N": -0.72, "H": 0.13}, "charges_of_unlike_sites_e": {"C1": 0.52, "C2": 0.54, "C3": 0.58, "C4": 0.56, "C5": 1.03, "N1": -1.26, "N2": -1.28, "N3": -0.72, "N4": -0.7, "N5": -0.13, "N6": -0.19}, "mean_basin_volumes_Å3": {"Ag": 19.6, "C": 8.4, "N": 12.3, "H": 5.7}}, "ground_state": {"method": "r²SCAN+rVV10", "program": "our DFT code", "energy_above_hull_meV_per_atom": 315, "magnetic_order": "none"}, "run_times": {"this_property": ["Our DFT code, r²SCAN+rVV10 single point with Bader charges (60 atoms, 64 k-points): 32 s on 16 vCPUs (Intel Xeon)."]}}